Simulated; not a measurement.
{"formula": "Li6U2ZrN6", "space_group": "P-31m", "property": "plasma frequency and Fermi velocity", "method": {"name": "r²SCAN", "program": "The DFT code and BoltzTraP2 26.3.1", "known_error": "In our tests on 28 metals, its plasma frequencies missed the measured ones by 13% in the median and were mostly too high, most of all in the magnets Fe and FeSn, at 1.7 and 2.6 times the measured."}, "notes": ["BoltzTraP2 interpolated the bands from 1504 irreducible k-points. The sums over the Fermi surface are at 300 K, without spin–orbit coupling. The plasma frequency is Drude's, unscreened. All electrons are taken to have one mean free path λ, which isn't calculated. Correlations that make electrons heavier are left out.", "In reality an actinide's 5f bands are much changed by spin–orbit coupling and by correlation, which are left out, so these figures are only a rough guide wherever those bands reach the Fermi level.", "These are the figures of the magnetic order that is given, and can change much with that order.", "The remaining notes are on the crystal's structure and ground state.", "A partly filled 5f shell has several states in r²SCAN, and a calculation can end in one that is up to 0.1 eV per atom above the lowest, with another gap and another ranking of the magnetic orders. In our tests, r²SCAN's volumes for metals with moments on uranium ran from 4% too small to 7% too large. In our tests against measurement, r²SCAN bound U₂N₃ too strongly, by 0.12 to 0.15 eV per atom, though it had UN's formation energy right.", "DFT can miss strong correlation in the 5f bands of uranium, so the real states at the Fermi level may be quite different.", "r²SCAN can give a metal moments that are too large, or that the real one lacks, and can choose the wrong order."], "caution": "Some of these results are doubtful; see the notes after them.", "structure": {"cell": {"a": 5.955, "c": 5.457}, "sites": [["Li", "6k", 0.327, 0, 0.3917], ["U", "2c", "1/3", "2/3", 0], ["Zr", "1a", 0, 0, 0], ["N", "6k", 0.3267, 0, 0.7748]], "relaxed_in": "r²SCAN", "starting_structure": "a calculated one, made by putting other elements into a structure from the Materials Project or the Crystallography Open Database and relaxing it with the learned potential PET-OMat"}, "values": {"plasma_frequency_eV": 1.57, "rms_fermi_velocity_1e5_m_per_s": 1.55, "resistivity_times_mean_free_path_1e-16_ohm_m2": 37.9, "lowest_plasma_frequency_eV": 0.12, "highest_plasma_frequency_eV": 1.93, "resistivity_times_mean_free_path_along_best_axis_1e-16_ohm_m2": 25.3, "resistivity_times_mean_free_path_along_worst_axis_1e-16_ohm_m2": null}, "ground_state": {"method": "r²SCAN", "program": "dft", "energy_above_hull_meV_per_atom": 33, "magnetic_order": "antiferromagnetic"}, "notes_on_the_results": {"notes": ["The plasma frequency is 1.93 eV in the ab plane and 0.12 along c, with a root mean square of 1.57. On their own k-mesh, these sums have 0.44 states per eV and atom at the Fermi level.", "The resistivity times λ is 25.3 × 10⁻¹⁶ Ω m² in the ab plane and 4800 along c, with a harmonic mean of 37.9. A product of over 999 isn't given as a value, since it is only rough, and the k-mesh's noise can make it far too low.", "A plasma frequency under 0.2 eV may be mostly the k-mesh's noise.", "The remaining notes are on the crystal's structure and ground state.", "The ground state's moments on uranium are the spins alone, without the orbital moments that spin–orbit coupling brings. The real moments on uranium, and their order, may be quite different, and in many such metals they vanish."]}, "run_times": {"this_property": ["r²SCAN single point with band energies, 11 runs (30 atoms, 324 k-points, spin-polarised): from 37 s (bands at 40 k-points) to 7.4 min (bands at 501 k-points) on 16 vCPUs, summing to 29 min.", "BoltzTraP2, band interpolation and Boltzmann transport, 5 runs (30 atoms, 12 bands): from 3 s (40 irreducible k-points) to 15 s (1,504 irreducible k-points) on 4 vCPUs, summing to 31 s.", "Together these used 7.8 vCPU-hours."]}}